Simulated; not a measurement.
{"formula": "KVTeO5", "space_group": "P2_1/c", "property": "band gap under pressure", "method": {"name": "r²SCAN, from cells of slightly less and more volume with the shape and atoms relaxed, at 0 K", "program": "dft", "known_error": "In our tests of r²SCAN on nine mostly stiff crystals without moments, the gap's dE/d ln V was on average 1.0 eV from the measured one and its dE/dP 7 meV per GPa, though a soft crystal's error per GPa can be many times that."}, "notes": ["The slopes leave out spin–orbit coupling, which can change them.", "The remaining notes are on the crystal's structure and ground state.", "In a chromate or an alkali metal's vanadate, the gap in r²SCAN can be too wide, as four were by 15 to 23% in our tests."], "values": {"gap_slope_with_pressure_meV_per_GPa": -46.4, "gap_slope_with_log_volume_eV": 1.38, "least_direct_gap_slope_with_log_volume_eV": 1.43, "hydrostatic_bulk_modulus_GPa": 29.7}, "structure": {"cell": {"a": 6.38, "b": 11.626, "c": 6.906, "beta": 105.91}, "sites": [["K", "4e", 0.1795, 0.1894, 0.164], ["V", "4e", 0.3417, 0.6211, 0.5957], ["Te", "4e", 0.2372, 0.5556, 0.0999], ["O", "4e", 0.1175, 0.0893, 0.5089], ["O", "4e", 0.1647, 0.6986, 0.6746], ["O", "4e", 0.19, 0.5485, 0.3635], ["O", "4e", 0.4634, 0.5159, 0.7819], ["O", "4e", 0.475, 0.2049, 0.9534]], "relaxed_in": "r²SCAN", "starting_structure": "a measured one from the Crystallography Open Database"}, "ground_state": {"method": "r²SCAN", "program": "dft", "energy_above_hull_meV_per_atom": 0, "band_gap_eV": 3.53, "band_gap_with_spin_orbit_eV": 3.52, "magnetic_order": "none"}, "notes_on_the_results": {"notes": ["With 2% less and more volume (steps of 0.02 in ln V), and the shape and atoms relaxed, the pressure changes by +0.65 and −0.54 GPa, which is a bulk modulus of 29.7 GPa. Each 1% of volume changes a by 0.23%, b by 0.53% and c by 0.33%, and the angles too.", "The r²SCAN gap changes by −29 meV when squeezed and by +26 meV when stretched, so dE/d ln V is 1.38 eV and dE/dP is −46.4 meV per GPa.", "The least direct gap changes by −30 meV when squeezed and by +27 meV when stretched, so its dE/d ln V is 1.43 eV and its dE/dP is −48.1 meV per GPa."]}, "run_times": {"this_property": ["r²SCAN relaxation in a fixed cell, 9 runs (32 atoms, 90 k-points): from 36 s (4 steps) to 1.7 min (6 steps) on 16 vCPUs (Intel Xeon), summing to 10 min.", "r²SCAN single point with band energies, 3 runs (32 atoms, 18 k-points, bands at 30 k-points): 15 to 19 s each on 16 vCPUs (Intel Xeon), summing to 50 s.", "Together these used 2.9 vCPU-hours."]}}